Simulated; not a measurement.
{"formula": "Nd2TeS2", "space_group": "P-3m1", "property": "band gap under pressure", "method": {"name": "r²SCAN+rVV10, from cells of slightly less and more volume with the shape and atoms relaxed, at 0 K", "program": "our DFT code", "known_error": "In our tests of r²SCAN on nine mostly stiff crystals without moments, the gap's dE/d ln V was on average 1.0 eV from the measured one and its dE/dP 7 meV per GPa, though a soft crystal's error per GPa can be many times that; none of those tests used our PAW files with 4f in the core."}, "notes": ["With 4f held in the core, the band edges are those of the other electrons, and the real crystal may have a 4f level between them.", "The slopes leave out spin–orbit coupling, which can change them.", "The remaining notes are on the crystal's structure and ground state.", "Nd is calculated as trivalent, with its 4f electrons held in the core, so their moment and levels are left out. Its PAW file is pslibrary's, regenerated with an added f projector that was set by agreement with VASP.", "The gap in r²SCAN+rVV10 is typically 20 to 30% too narrow, by our tests.", "The ground state's values with spin–orbit coupling are our DFT code's without it, plus the changes that VASP finds in r²SCAN, since our DFT code can't add it with our PAW files that hold 4f electrons in the core."], "caution": "Some of these results are doubtful; see the notes after them.", "structure": {"cell": {"a": 4.629, "c": 7.744}, "sites": [["Nd", "2d", "1/3", "2/3", 0.2662], ["Te", "1a", 0, 0, 0], ["S", "2d", "1/3", "2/3", 0.6353]], "relaxed_in": "r²SCAN+rVV10", "starting_structure": "a measured one from the Crystallography Open Database"}, "values": {"gap_slope_with_pressure_meV_per_GPa": -6.3, "gap_slope_with_log_volume_eV": 0.4, "least_direct_gap_slope_with_log_volume_eV": 1.81, "hydrostatic_bulk_modulus_GPa": 63.4}, "ground_state": {"method": "r²SCAN+rVV10", "program": "our DFT code", "energy_above_hull_meV_per_atom": 2, "band_gap_eV": 1.86, "band_gap_with_spin_orbit_eV": 1.76, "magnetic_order_without_4f_moments": "none"}, "notes_on_the_results": {"notes": ["With 2% less and more volume (steps of 0.02 in ln V), and the shape and atoms relaxed, the pressure changes by +1.32 and −1.21 GPa, which is a bulk modulus of 63.4 GPa. Each 1% of volume changes a by 0.30% and c by 0.40%.", "The r²SCAN+rVV10 gap changes by −10 meV when squeezed and by +6 meV when stretched, so dE/d ln V is 0.40 eV and dE/dP is −6.3 meV per GPa.", "The least direct gap changes by −38 meV when squeezed and by +34 meV when stretched, so its dE/d ln V is 1.81 eV and its dE/dP is −28.5 meV per GPa.", "A slope of under 1 eV in the volume is within the method's error, so even its sign is unsure."]}, "run_times": {"this_property": ["Our DFT code, r²SCAN+rVV10 relaxation in a fixed cell, 2 runs (5 atoms, 320 k-points, 2 steps): 10 to 15 s each on 4 vCPUs (AMD EPYC).", "Our DFT code, r²SCAN+rVV10 relaxation in a fixed cell, 3 runs (5 atoms, 320 k-points): from 7 s (1 step) to 12 s (4 steps) on 16 vCPUs (AMD EPYC), summing to 30 s.", "Our DFT code, r²SCAN+rVV10 single point with band energies, 3 runs (5 atoms, 75 k-points, bands at 48 k-points): 7 to 8 s each on 4 vCPUs (AMD EPYC), summing to 22 s.", "Together these used 11 vCPU-minutes."]}}